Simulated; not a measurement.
{"formula": "MnZn6Al", "space_group": "P4/mmm", "property": "magnetic ground state among collinear orders", "method": {"name": "r²SCAN", "program": "dft", "known_error": "On metals of V to Ni other than oxides and halides in our tests, it told rightly whether a magnet has a net moment or is an antiferromagnet in 82 of 96, made strong magnets' net moments 14% too large on average, and gave moments to 13 of 22 that have no magnetic order. Its competing phases and elements may have used any of our builds. Put on one zero, their energies agreed within 0.13 meV per atom in nine of ten, but about one magnetic run in fifty ended in another state."}, "notes": ["The moments are spins alone, and a site's is that within a sphere whose radius is about 0.4 of its atom's shortest bond.", "A label such as Zn1 counts that element's sites, in the structure's order.", "Plain r²SCAN's moments in the antiferromagnetic metals that we tested were about right where the measured ones are large, but 1 to 2 μB too high where those are about 2 μB or less. Plain r²SCAN also gives moments, small or large, to many metals that have no magnetic order."], "caution": "Some of these results are doubtful; see the notes after them.", "structure": {"cell": {"a": 5.459, "c": 3.863}, "sites": [["Mn", "1a", 0, 0, 0], ["Zn", "2f", 0, 0.5, 0], ["Zn", "4k", 0.2462, 0.2462, 0.5], ["Al", "1c", 0.5, 0.5, 0]], "relaxed_in": "r²SCAN", "starting_structure": "a calculated one from the Alexandria database"}, "values": {"magnetic_order": "antiferromagnetic", "kind_of_order_is_decided_in_this_method": true, "net_moment_μB_per_formula_unit": 0.0, "site_moments_μB": {"Mn": [3.71, -3.71], "Zn1": [0.04, -0.04, 0.0]}, "list_of_orders": [{"order": "the ground state's order (spins opposed in all of the Mn–Mn pairs at 3.88 Å and half at 5.44 Å)", "energy_meV_per_magnetic_atom": -22}, {"order": "spins opposed in none of the Mn–Mn pairs at 3.88 Å and half at 5.44 Å", "energy_meV_per_magnetic_atom": -17.4}, {"order": "parallel spins", "energy_meV_per_magnetic_atom": 0}, {"order": "spins opposed in all of the Mn–Mn pairs at 3.88 Å and all at 5.44 Å", "energy_meV_per_magnetic_atom": 14.4}]}, "ground_state": {"method": "r²SCAN", "program": "dft", "energy_above_hull_meV_per_atom": 72}, "notes_on_the_results": {"notes": ["By their coarse meshes of k-points, the list's energies can be several meV off.", "Spins are opposed in all of the Mn–Mn pairs at 3.86 Å and in half at 5.46 Å. The spins form alternating (101) layers, 3.2 Å apart.", "This is the lowest state found from six collinear starts. The list's distances and energies, per Mn, are from rougher runs with fewer k-points, on the structure relaxed from parallel spins. With the two compared states relaxed and with the full k-points, this state lies 31 meV per Mn below parallel spins. The list leaves out further states, from +71 up.", "In its magnetic order, a distortion strains the crystal by up to 1.3%, which is averaged out in the structure that is given."]}}